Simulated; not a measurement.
{"formula": "Ba2BeP2", "space_group": "Ibam", "property": "phonon spectrum", "method": {"name": "harmonic phonons by finite displacements in r²SCAN+rVV10", "program": "The DFT code for the forces and phonopy 4.13 for the interpolation, with our own scripts for the force constants and sums", "known_error": "In our tests of r²SCAN on insulators without moments, the highest optical frequency at Γ, without any longitudinal shift, was typically 1.3% from the measured one (91 crystals) and the entropy at 298 K 1.2% (62), with nine in ten within about 6 and 4%, but one soft polar mode was 30% too low."}, "notes": ["The force constants are from frozen waves at 5 distinct wavevectors, on a superlattice that is at least 12 Å across.", "The LO–TO splitting is from Born charges and ε∞ found by perturbation theory with r²SCAN.", "The optical frequencies at Γ are without the shift of the longitudinal modes.", "The sums over the modes are given whether or not the crystal survives to each temperature, and leave out anharmonicity and thermal expansion.", "An instability between the calculated wavevectors could be missed, as could a weak one to a uniform strain.", "The Debye temperature is that of a Debye spectrum with the same mean frequency, and can lie far from the usual one, which rests on the sound waves.", "The dispersion's lines are in the reciprocal axes of the conventional cell, and run from Γ up to the wave that doubles the primitive cell. A point with * is interpolated, which is least sure for the lowest branches, and can make a real mode imaginary. At ζ = 0 the longitudinal modes have their shift for that direction.", "Wavevectors q are in the reciprocal axes of the conventional cell. After ≡ comes the shortest equivalent one."], "caution": "The crystal's structure or ground state is in some doubt; see the notes after the results.", "structure": {"cell": {"a": 6.646, "b": 13.024, "c": 6.109}, "sites": [["Ba", "8j", 0.1952, 0.3609, 0], ["Be", "4a", 0, 0, 0.25], ["P", "8j", 0.1818, 0.0976, 0]], "relaxed_in": "r²SCAN+rVV10", "starting_structure": "a calculated one, made by putting other elements into a structure from the Materials Project or the Crystallography Open Database and relaxing it with the learned potential PET-OMat"}, "values": {"has_imaginary_modes": false, "highest_frequency_cm-1": 455, "optical_frequencies_at_gamma_cm-1": [72, 72, 73, 82, 82, 82, 89, 94, 109, 149, 158, 158, 176, 198, 208, 221, 226, 236, 245, 271, 282, 377, 380, 402, 417, 436, 442], "highest_longitudinal_frequency_at_gamma_cm-1": 454, "frequencies_at_zone_boundary_cm-1": {"q = (0, 0, 1) ≡ (0, 1, 0)": [34, 35, 50, 58, 60, 67, 73, 76, 83, 93, 104, 117, 152, 158, 168, 191, 207, 215, 216, 225, 227, 236, 274, 287, 377, 382, 401, 420, 450, 450], "q = (1/2, 1/2, 0)": [53, 55, 58, 60, 65, 68, 77, 80, 92, 93, 93, 108, 153, 158, 176, 205, 208, 213, 220, 230, 234, 254, 270, 287, 377, 382, 403, 425, 432, 455], "q = (0, 1/2, 1/2)": [56, 56, 62, 62, 68, 68, 87, 87, 98, 98, 100, 100, 162, 162, 183, 183, 192, 192, 209, 209, 260, 260, 280, 280, 394, 394, 413, 413, 431, 431], "q = (1/2, 0, 1/2)": [59, 59, 64, 64, 75, 75, 77, 77, 95, 95, 116, 116, 173, 173, 186, 186, 188, 188, 206, 206, 264, 264, 285, 285, 395, 395, 406, 406, 432, 432]}, "dispersion_cm-1": {"(ζ, 0, 0)": {"ζ = 0": [0, 0, 0, 72, 73, 73, 82, 82, 82, 89, 94, 109, 149, 158, 176, 198, 208, 219, 226, 232, 236, 245, 271, 282, 377, 380, 402, 417, 436, 454], "ζ = 1/2*": [47, 51, 61, 61, 68, 72, 72, 79, 88, 93, 96, 112, 152, 158, 182, 197, 212, 217, 219, 232, 232, 253, 270, 287, 377, 382, 403, 424, 433, 454], "ζ = 1": [34, 35, 50, 58, 60, 67, 73, 76, 83, 93, 104, 117, 152, 158, 168, 191, 207, 215, 216, 225, 227, 236, 274, 287, 377, 382, 401, 420, 450, 450]}, "(0, ζ, 0)": {"ζ = 0": [0, 0, 0, 72, 72, 73, 82, 82, 85, 89, 94, 109, 149, 158, 158, 198, 208, 221, 226, 232, 236, 245, 271, 282, 377, 380, 402, 417, 442, 448], "ζ = 1/2*": [22, 24, 54, 60, 67, 69, 72, 78, 81, 94, 101, 113, 154, 154, 164, 194, 211, 214, 225, 225, 232, 241, 272, 285, 377, 381, 402, 418, 446, 449], "ζ = 1": [34, 35, 50, 58, 60, 67, 73, 76, 83, 93, 104, 117, 152, 158, 168, 191, 207, 215, 216, 225, 227, 236, 274, 287, 377, 382, 401, 420, 450, 450]}, "(0, 0, ζ)": {"ζ = 0": [0, 0, 0, 72, 72, 73, 82, 82, 82, 89, 94, 109, 158, 158, 176, 198, 208, 210, 221, 226, 236, 245, 271, 282, 377, 402, 417, 430, 436, 442], "ζ = 1/2*": [51, 51, 62, 65, 68, 69, 85, 90, 93, 96, 101, 105, 160, 165, 182, 185, 189, 194, 205, 214, 254, 267, 276, 283, 394, 394, 409, 420, 430, 430], "ζ = 1": [34, 35, 50, 58, 60, 67, 73, 76, 83, 93, 104, 117, 152, 158, 168, 191, 207, 215, 216, 225, 227, 236, 274, 287, 377, 382, 401, 420, 450, 450]}}, "density_of_states": {"bin_width_cm-1": 25, "percent_of_modes": [0, 3, 18, 13, 6, 0, 8, 9, 8, 5, 5, 6, 0, 0, 0, 6, 8, 6, 1]}, "mean_frequency_cm-1": 199, "mean_frequency_by_element_cm-1": {"Ba": 84, "Be": 395, "P": 217}, "debye_temperature_of_the_mean_frequency_K": 382, "widest_gap_cm-1": 89, "branch_groups": [{"branches": 12, "range_cm-1": [0, 118], "kinetic_energy_percent": {"Ba": 95}}, {"branches": 12, "range_cm-1": [149, 288], "kinetic_energy_percent": {"P": 93}}, {"branches": 6, "range_cm-1": [377, 455], "kinetic_energy_percent": {"Be": 93}}], "zero_point_energy_meV_per_atom": 37.1, "vibrational_free_energy_meV_per_atom": {"50 K": 36, "100 K": 32, "200 K": 13, "298 K": -17, "600 K": -148, "1000 K": -381}, "vibrational_entropy_J_per_K_mol_atoms": {"50 K": 4.6, "100 K": 12.2, "200 K": 24.3, "298 K": 32.9, "600 K": 49.4, "1000 K": 62.0}, "isochoric_heat_capacity_J_per_K_mol_atoms": {"50 K": 7.8, "100 K": 14.3, "200 K": 20.4, "298 K": 22.6, "600 K": 24.3, "1000 K": 24.7}, "isochoric_specific_heat_at_298_K_J_per_g_K": 0.327, "mean_on_site_force_constant_N_per_m": {"Ba": 70, "Be": 85, "P": 93}, "rms_displacement_along_one_axis_at_298_K_Å": {"Ba": 0.108, "Be": 0.11, "P": 0.098}, "rms_displacement_along_one_axis_at_0_K_Å": {"Ba": 0.041, "Be": 0.073, "P": 0.054}, "rms_displacement_by_axis_at_298_K_Å": {"Ba": {"a": 0.112, "b": 0.107, "c": 0.105}, "Be": {"a": 0.107, "b": 0.114, "c": 0.109}, "P": {"a": 0.102, "b": 0.101, "c": 0.091}}}, "ground_state": {"method": "r²SCAN+rVV10", "program": "dft", "energy_above_hull_meV_per_atom": 0, "magnetic_order": "none"}, "notes_on_the_results": {"notes": ["The zone's boundary is listed only where a wave doubles the cell. The softest mode there has 75% of its kinetic energy on Ba and 21% on P, and moves the atoms mostly along a. Be moves furthest.", "The remaining notes are on the crystal's structure and ground state.", "At its size, the gap in r²SCAN+rVV10 is typically 20 to 40% too narrow, by our tests, and can be under half the real one."]}, "run_times": {"this_property": ["r²SCAN+rVV10 single point (10 atoms, 256 k-points): 23 s on 4 vCPUs (Intel Xeon).", "r²SCAN+rVV10 single point, 41 runs: from 14 s (10 atoms, 256 k-points) to 53 s (20 atoms, 128 k-points) on 16 vCPUs (Intel Xeon), summing to 21 min.", "r²SCAN DFPT permittivity and Born charges with their ground state (10 atoms, 147 k-points, further k-points of its own for the field's response): 50 s on 16 vCPUs (Intel Xeon).", "phonopy, phonon spectrum and thermal properties from given force constants (10 atoms): 4 s on 4 vCPUs (Intel Xeon).", "phonopy, phonon density of states from given force constants (10 atoms): 3 s on 4 vCPUs (Intel Xeon).", "phonopy, phonon dispersion from given force constants (10 atoms): 2 s on 4 vCPUs (Intel Xeon).", "Together these used 5.8 vCPU-hours."]}}